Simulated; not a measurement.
{"formula": "Y2Rh5InSi2", "space_group": "P4/mbm", "property": "Bader charges", "method": {"name": "r²SCAN, with Bader's analysis of the density", "program": "our DFT code", "known_error": "In our tests on over 100 crystals, our DFT code's and VASP's mean charges of an element differed by 0.01 e in the median, and by about 0.3 e at most, in perchlorates, where our DFT code's match a calculation with all the electrons."}, "notes": ["A Bader charge is not an oxidation state: in a salt it's usually smaller, and in an alloy it also counts how the atoms share the space.", "Our own script averages the atoms' charges, and gives any maximum of the density on a bond between two like atoms of a non-metal or metalloid to those atoms.", "Electrons between the atoms, as in an electride, count as an atom's unless the density has a maximum there."], "values": {"mean_charges_e": {"Y": 1.75, "Rh": -1.0, "In": 0.39, "Si": 0.56}, "mean_basin_volumes_Å3": {"Y": 14.0, "Rh": 19.7, "In": 18.0, "Si": 11.0}}, "structure": {"cell": {"a": 9.775, "c": 3.486}, "sites": [["Y", "4g", 0.1758, 0.6758, 0], ["Rh", "2c", 0, 0.5, 0.5], ["Rh", "8j", 0.0698, 0.2188, 0.5], ["In", "2a", 0, 0, 0], ["Si", "4g", 0.3781, 0.8781, 0]], "relaxed_in": "r²SCAN", "starting_structure": "a calculated one from the Alexandria database"}, "ground_state": {"method": "r²SCAN", "program": "our DFT code", "energy_above_hull_meV_per_atom": 0, "magnetic_order": "none"}, "run_times": {"this_property": ["Our DFT code, r²SCAN single point with Bader charges (20 atoms, 252 k-points): 30 s on 16 vCPUs (Intel Xeon)."]}}